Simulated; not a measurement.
{"material": "amorphous Zr₄₃Si₂₉Y₂₈ oxide", "nominal_atomic_percent": {"O": 65.03, "Si": 10.14, "Y": 9.79, "Zr": 15.03}, "how_its_cells_were_made": "The learned potential PET-MAD-S 1.6 cooled 6 melts of about 101 atoms (starting temperature 3900 to 4400 K) at 86 to 98 K/ps, with its pressure corrected to DFT's, to 45% of their starting temperature, and then to 300 K in a few ps. VASP, in r²SCAN+rVV10 without spin, then relaxed each glass's atoms and volume at 0 K. Springs kept the hot anions from pairing. So fast a quench leaves more disorder than a real glass has, and the composition may really crystallise or unmix.", "cell": "Number 2 of 6. One cell's values scatter about the glass's.", "atoms_in_the_cell": {"O": 65, "Si": 10, "Y": 10, "Zr": 15}, "structure": {"method": "A learned potential's quench, last relaxed in r²SCAN+rVV10 by our DFT code.", "cubic_cell_side_angstrom": 10.843, "positions_angstrom": {"O": [[9.29, 3.42, 2.47], [4.49, 1.69, 4.77], [0.14, 7.5, 0.45], [0.92, 1.0, 10.8], [3.34, 3.4, 6.48], [6.74, 10.82, 4.77], [5.79, 8.46, 3.59], [5.86, 10.01, 10.21], [9.04, 8.52, 6.17], [9.41, 1.82, 0.56], [10.53, 8.45, 8.57], [2.98, 10.44, 10.46], [5.24, 10.59, 8.04], [7.52, 0.2, 2.08], [9.26, 3.33, 8.05], [6.84, 1.38, 9.4], [8.46, 4.39, 5.52], [1.43, 10.05, 1.79], [6.95, 2.41, 6.42], [10.77, 5.13, 9.82], [9.76, 10.1, 3.62], [2.29, 7.43, 9.44], [6.79, 7.14, 5.74], [7.37, 7.04, 10.8], [4.35, 9.68, 5.58], [5.37, 5.24, 0.91], [7.23, 2.64, 3.72], [2.04, 5.39, 7.73], [1.5, 1.93, 5.01], [2.73, 6.22, 1.58], [1.82, 9.93, 4.96], [2.41, 9.48, 7.6], [5.08, 6.79, 9.63], [4.93, 10.35, 1.83], [2.88, 3.66, 4.0], [5.52, 4.18, 8.5], [2.9, 4.52, 10.37], [3.33, 8.55, 2.75], [9.32, 1.92, 4.88], [0.17, 1.4, 2.93], [2.47, 7.31, 6.01], [0.73, 4.52, 5.58], [4.65, 5.66, 6.22], [5.3, 7.96, 1.05], [3.08, 0.86, 6.57], [8.0, 3.95, 10.53], [9.73, 10.1, 0.66], [5.39, 2.61, 1.48], [10.38, 6.26, 7.31], [1.02, 7.45, 3.17], [7.83, 5.93, 8.03], [0.02, 0.11, 6.76], [0.99, 4.12, 1.48], [3.02, 1.53, 1.41], [10.11, 0.5, 9.1], [4.92, 7.92, 7.39], [8.01, 9.52, 9.3], [7.52, 10.79, 7.33], [1.36, 2.89, 8.31], [9.31, 5.68, 1.39], [3.62, 1.93, 9.2], [3.51, 6.35, 3.99], [9.29, 6.67, 4.1], [8.63, 8.11, 2.21], [7.14, 5.91, 2.86]], "Si": [[5.81, 6.62, 0.23], [2.13, 0.3, 0.85], [8.6, 6.49, 2.62], [2.57, 7.14, 2.91], [6.75, 10.6, 8.83], [7.99, 2.87, 5.21], [2.89, 10.12, 6.14], [3.06, 2.32, 5.28], [10.17, 0.58, 10.68], [4.84, 8.85, 2.34]], "Y": [[7.04, 4.08, 1.79], [1.61, 0.77, 8.51], [7.52, 9.33, 0.65], [3.43, 3.88, 1.6], [4.1, 8.85, 9.2], [9.28, 6.83, 9.63], [4.82, 1.05, 10.76], [0.48, 3.46, 3.64], [5.68, 1.1, 3.08], [7.9, 9.0, 4.34]], "Zr": [[9.41, 9.88, 7.68], [2.72, 5.23, 5.61], [7.43, 3.24, 8.74], [3.37, 3.73, 8.58], [0.12, 4.24, 7.54], [0.29, 0.31, 4.78], [1.58, 6.09, 10.76], [1.34, 7.45, 7.65], [5.84, 6.16, 7.79], [4.77, 7.62, 5.35], [10.01, 3.89, 0.6], [10.78, 8.76, 2.02], [8.7, 6.37, 6.03], [5.73, 0.64, 6.27], [9.03, 1.36, 2.74]]}}, "density": {"method": "The volume that VASP's r²SCAN+rVV10 gave after the learned potential's quench.", "known_error": "It was 4% from the measured density (root mean square) in 45 oxide glasses and dense films.", "g_per_cm3": 4.66}, "thermal_conductivity": {"method": "Calculated by the harmonic theory of Allen and Feldman, in r²SCAN+rVV10 without spin, by our plane-wave PAW DFT code. That relaxed the cell's atoms again at its volume, to 0.003 eV/Å, and found its force constants by perturbation theory, at 500 eV and Γ. They were interpolated to 4×4×4 wavevectors, with the long-ranged forces of the Born charges. A mode's diffusivity sums its couplings to the others by the heat flux, and we gave that sum's delta function a Gaussian's standard deviation of 1.2 meV, which is four spacings of the lower half of the modes. The modes have Bose–Einstein statistics, and the structure is frozen at every temperature. Anharmonicity, the long free paths of sound waves, any electrons' heat and a film's interfaces are left out.", "known_error": "It usually reads low, and it failed its check on films. For about 55 bulk oxide glasses at room temperature, it gave a median 0.8 of the measured value, and 0.65 to 1.1 for eight in ten. About a quarter of those were measured as diffusivities, which we multiplied by our own heat capacities. For 19 oxide and nitride films the median was 0.8 too, but that range was 0.5 to 1.6, and it predicted the changes between one laboratory's films no better than assuming none. In–Zn and In–Ga–Zn oxides read 0.45 to 0.75, and no oxide of Hf or Zr could be checked. Other temperatures are nearly unchecked, and the cold values can be much lower still, as Si₃N₄'s was at 100 K.", "at_300_k_w_per_m_k": 0.893, "along_x_y_and_z_at_300_k_w_per_m_k": [0.888, 0.91, 0.88], "by_temperature_w_per_m_k": {"100 K": 0.453, "150 K": 0.629, "200 K": 0.75, "250 K": 0.834, "300 K": 0.893, "400 K": 0.967, "500 K": 1.01, "600 K": 1.03}}, "dielectric_response": {"method": "Perturbation theory in r²SCAN+rVV10 by our DFT code, on a shifted 2×2×2 mesh, with the ions' part from the harmonic modes at Γ. One soft mode can dominate that part in a cell.", "known_error": "These weren't themselves checked against measurements. In 356 oxide cells both constants were a median 2% above those of a method in VASP, whose static constant erred by about 25% against measured oxides. That one was 1.6 to 1.8 times too high for five of nine films with much La or Zr, and only 0.4 to 0.6 of the four highest measured constants, those of Nb₂O₅, SrTa₂O₆, LaLuO₃ and a bismuth borate.", "electronic_dielectric_constant": 3.81, "static_dielectric_constant": 16.7, "mean_born_charges_e": {"O": -2.27, "Si": 3.52, "Y": 3.88, "Zr": 4.9}}, "run_times": ["r²SCAN+rVV10 relaxation, perturbation theory with a field and Allen–Feldman sums in our DFT code (100 atoms): 580 s on 16 vCPUs (AMD EPYC)."]}